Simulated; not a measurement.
{"material": "Y₃Si₅ on AlSb(110)", "family": "semiconductors under one contact", "design": {"semiconductor": "AlSb", "face": "(110)", "contact": "Y3Si5"}, "name": "Y₃Si₅ on AlSb(110)", "semiconductor": "AlSb", "semiconductor_face": "(110)", "contact": "Y3Si5", "contact_structure": "AlB₂ type with ordered vacancies", "contact_space_group": "P-62m", "spin": "none, so any magnetic order is left out", "terminating_element": null, "segregated_element": null, "method": "Periodic cells of alternating semiconductor and contact, each with two interfaces and its own orientation of the contact, which takes the strain. The learned potential PET-MAD chose each cell's endings and arrangement. Our DFT code then relaxed all but the semiconductor's middle in r²SCAN (PAW, 480 eV). A barrier joins r²SCAN's Fermi level to the bulk's HSE06 band edges through the electrostatic potential in that middle, with spin–orbit coupling in the valence edge. It and the interface energy are means of the cell's two interfaces. The interface energy is against the bulk semiconductor and the strained contact, whose strain energy is the learned potential's, at the chemical potentials given, which are in the middle of any range that is left free, and against the pure element for any added atoms. That with no reservoir has each cell at the potentials that favour it least, of those that the two crystals allow. A relaxation has settled once its forces are under 0.12 eV/Å and the next step promises under 0.03 eV, or once they are under 0.35 eV/Å and two steps have gained under 0.03 eV.", "check_against_measurements": {"summary": "The calculated electron barriers were compared with 84 published values, for cleanly laid metals and a few silicides on 16 semiconductors, and their difference between two semiconductors under one contact was 0.42 eV off (root mean square), or 0.38 eV without two partly finished cases. Diamond, SiC, GaN and ZnO were then set aside, as their barriers had been 0.6 to 1.2 eV off in separate checks of changing the contact, and on the other eleven it was 0.30 eV off, against 0.58 eV for predicting none, with barriers that were 0.16 eV too low on average, and nearly 0.4 eV on ZnS, ZnTe and CdTe. The difference between two contacts on one III–V crystal was worse than predicting none, and so was that between two nitrides or other such compounds on Si or Ge. On Ge, counting a later comparison, six of the seven contacts that were calculated under 0.35 eV measure 0.49 to 0.60. The ordered alloys, InAs, GaSb, AlSb, AlP, BP, BAs, BeTe, CdSe, the polar faces of CdS, compound contacts on any of these but Si and Ge, hole barriers, interface energies and the effect of changing the face are unchecked.", "properties": {"electron barrier": {"bar": "missed, with an error in a change of 0.42 eV, against a bar of 0.40 and 1.50 for predicting no change, once two partly finished cases are counted", "least_change_taken_as_resolved": "0.45 eV"}}, "failed": {"a barrier's change between two contacts on one III–V crystal": "an error in a change of 0.22 eV, against a bar of 0.40 and 0.17 for predicting no change", "a barrier's change between two nitrides or other such compounds on Si or Ge": "an error in a change of 0.36 eV, against a bar of 0.40 and 0.26 for predicting no change"}}, "notes": ["every interface is clean and at 0 K; the search lets the outer 3 to 4 Å of each crystal mix, which for a reactive metal can take up most or all of the contact, as that may be only 11 Å thick", "the search is short and can miss the lowest arrangement, and the barriers have no image lowering or band bending", "the k-mesh is shifted to leave out the zone's centre, so states at a band's very edge aren't sampled; a negative barrier means that the Fermi level lies in the band, and its size is rough", "VASP supplied the band edges' small steps from the k-mesh to the true extrema, and the spin–orbit shift"], "caution": "Some of these results are doubtful; see the notes after them.", "electron_barrier_eV": 0.93, "hole_barrier_eV": 0.64, "hse06_band_gap_eV": 1.57, "interface_energy_J_per_m2": -0.16, "interface_energy_with_no_reservoir_J_per_m2": 0.46, "values_are": "means over the cells", "cells_without_a_result": 0, "barrier_standard_error_eV": 0.13, "barrier_standard_error_is": "from the difference between a cell's two interfaces", "chemical_potentials_against_the_elements_eV": {"Al": -0.27, "Sb": -0.27, "Y": -0.96, "Si": -0.58}, "cells": [{"contact_face": "(10-10)", "contact_strains_percent": [5.0, -6.9], "area_angstrom2": 54.0, "formula": "Al23Sb24Si18Y16", "electron_barrier_eV": 0.83, "hole_barrier_eV": 0.74, "interface_energy_J_per_m2": -0.31, "rough_electron_barriers_at_the_semiconductors_upper_and_lower_faces_from_the_field_in_its_middle_eV": [1.05, 0.61], "k_mesh": [4, 4, 1], "largest_force_eV_per_angstrom": 0.06, "relaxation_settled": true, "thickest_mixed_layer_angstrom": 0.6, "contact_atoms": 34, "contact_atoms_over_3.6_angstrom_from_the_semiconductors": 20, "structure_from_the_learned_potential": {"lattice_angstrom": [[4.37, 6.18, 0.0], [-4.37, 6.18, 0.0], [0.225, 0.013, 38.322]], "species": ["Y", "Y", "Si", "Si", "Si", "Si", "Y", "Y", "Al", "Y", "Sb", "Sb", "Sb", "Al", "Al", "Al", "Sb", "Al", "Sb", "Al", "Al", "Sb", "Sb", "Al", "Al", "Sb", "Sb", "Al", "Al", "Sb", "Sb", "Al", "Al", "Sb", "Sb", "Al", "Al", "Sb", "Sb", "Al", "Al", "Sb", "Sb", "Al", "Sb", "Sb", "Al", "Sb", "Al", "Al", "Sb", "Al", "Sb", "Sb", "Y", "Sb", "Al", "Y", "Y", "Si", "Si", "Si", "Si", "Y", "Y", "Y", "Y", "Si", "Si", "Si", "Si", "Y", "Y", "Si", "Si", "Si", "Si", "Si", "Si", "Y", "Y"], "cartesian_positions_angstrom": [[2.086, 7.652, -14.767], [-2.31, 7.697, -14.656], [-0.102, 11.949, -14.3], [-0.099, 5.832, -14.198], [-0.143, 3.425, -14.127], [-0.068, 9.568, -14.133], [2.127, 4.635, -12.55], [-2.28, 4.696, -12.527], [3.186, 7.771, -11.995], [0.145, 7.714, -11.779], [-2.889, 7.658, -11.574], [-0.042, 10.747, -10.041], [0.018, 4.911, -9.993], [-2.05, 3.057, -9.875], [2.084, 3.131, -9.594], [-0.019, 12.256, -7.717], [2.234, 7.733, -7.673], [0.019, 6.213, -7.638], [-2.23, 7.655, -7.554], [-2.185, 9.27, -5.463], [-2.185, 3.09, -5.463], [0.0, 10.816, -5.463], [0.0, 4.635, -5.463], [0.0, 0.0, -3.278], [0.0, 6.18, -3.278], [-2.185, 7.725, -3.278], [2.185, 7.725, -3.278], [-2.185, 9.27, -1.092], [-2.185, 3.09, -1.092], [0.0, 10.816, -1.092], [0.0, 4.635, -1.092], [0.0, 0.0, 1.092], [0.0, 6.18, 1.092], [-2.185, 7.725, 1.092], [2.185, 7.725, 1.092], [2.185, 3.09, 3.278], [-2.185, 3.09, 3.278], [0.0, 10.816, 3.278], [0.0, 4.635, 3.278], [0.0, 0.0, 5.463], [0.0, 6.18, 5.463], [-2.185, 7.725, 5.463], [2.185, 7.725, 5.463], [-2.193, 3.149, 7.542], [-0.03, 10.805, 7.642], [0.01, 4.636, 7.662], [-2.2, 9.207, 7.767], [2.193, 7.663, 9.588], [-4.254, 6.241, 9.768], [-0.077, 6.214, 9.828], [-2.171, 7.864, 10.135], [-2.199, 3.316, 11.458], [0.067, 11.005, 12.05], [0.088, 4.65, 12.062], [0.626, 1.583, 13.129], [2.002, 7.688, 13.426], [-0.517, 7.027, 13.781], [2.348, 4.687, 14.311], [-2.139, 4.532, 14.387], [0.158, 3.354, 15.844], [0.079, 9.648, 16.031], [0.112, 5.729, 16.066], [0.128, 12.036, 16.025], [-2.031, 7.676, 16.428], [2.264, 7.694, 16.464], [-2.094, 4.594, 18.024], [2.321, 4.609, 18.016], [0.101, 8.797, 18.252], [0.13, 2.633, 18.16], [0.106, 6.443, 18.444], [0.127, 0.308, 18.398], [2.314, 7.793, 20.032], [-2.085, 7.791, 20.053], [0.116, 10.416, 20.073], [0.12, 4.195, 20.028], [0.115, 6.468, 21.695], [0.12, 0.276, 21.65], [0.114, 8.801, 21.89], [0.114, 2.631, 21.905], [2.296, 4.593, 22.083], [-2.057, 4.607, 22.083]]}, "structure_relaxed_in_r2scan": {"lattice_angstrom": [[4.37, 6.18, 0.0], [-4.37, 6.18, 0.0], [0.211, 0.018, 38.332]], "species": ["Y", "Y", "Si", "Si", "Si", "Si", "Y", "Y", "Al", "Y", "Sb", "Sb", "Sb", "Al", "Al", "Al", "Sb", "Al", "Sb", "Al", "Al", "Sb", "Sb", "Al", "Al", "Sb", "Sb", "Al", "Al", "Sb", "Sb", "Al", "Al", "Sb", "Sb", "Al", "Al", "Sb", "Sb", "Al", "Al", "Sb", "Sb", "Al", "Sb", "Sb", "Al", "Sb", "Al", "Al", "Sb", "Al", "Sb", "Sb", "Y", "Sb", "Al", "Y", "Y", "Si", "Si", "Si", "Si", "Y", "Y", "Y", "Y", "Si", "Si", "Si", "Si", "Y", "Y", "Si", "Si", "Si", "Si", "Si", "Si", "Y", "Y"], "cartesian_positions_angstrom": [[2.102, 7.652, -14.756], [-2.275, 7.7, -14.689], [-0.08, 11.95, -14.331], [-0.09, 5.807, -14.233], [-0.141, 3.412, -14.132], [-0.051, 9.583, -14.15], [2.135, 4.658, -12.564], [-2.275, 4.696, -12.548], [3.128, 7.708, -11.928], [0.153, 7.715, -11.761], [-2.896, 7.692, -11.624], [-0.031, 10.728, -10.047], [-0.011, 4.905, -9.988], [-2.065, 3.01, -9.861], [2.062, 3.145, -9.638], [-0.017, 12.248, -7.734], [2.238, 7.728, -7.634], [0.011, 6.224, -7.656], [-2.239, 7.686, -7.579], [-2.185, 9.27, -5.463], [-2.185, 3.09, -5.463], [0.0, 10.816, -5.463], [0.0, 4.635, -5.463], [0.0, 0.0, -3.278], [0.0, 6.18, -3.278], [-2.185, 7.725, -3.278], [2.185, 7.725, -3.278], [-2.185, 9.27, -1.092], [-2.185, 3.09, -1.092], [0.0, 10.816, -1.092], [0.0, 4.635, -1.092], [0.0, 0.0, 1.092], [0.0, 6.18, 1.092], [-2.185, 7.725, 1.092], [2.185, 7.725, 1.092], [2.185, 3.09, 3.278], [-2.185, 3.09, 3.278], [0.0, 10.816, 3.278], [0.0, 4.635, 3.278], [0.0, 0.0, 5.463], [0.0, 6.18, 5.463], [-2.185, 7.725, 5.463], [2.185, 7.725, 5.463], [-2.182, 3.147, 7.545], [-0.024, 10.801, 7.631], [0.021, 4.64, 7.656], [-2.193, 9.202, 7.768], [2.203, 7.678, 9.598], [-4.251, 6.23, 9.761], [-0.07, 6.216, 9.835], [-2.176, 7.855, 10.119], [-2.185, 3.316, 11.486], [0.073, 11.015, 12.044], [0.093, 4.674, 12.073], [0.598, 1.601, 13.152], [1.974, 7.673, 13.409], [-0.581, 7.067, 13.726], [2.382, 4.665, 14.321], [-2.129, 4.541, 14.391], [0.177, 3.35, 15.842], [0.093, 9.652, 16.035], [0.116, 5.724, 16.061], [0.144, 12.033, 16.028], [-2.012, 7.674, 16.438], [2.268, 7.693, 16.453], [-2.095, 4.583, 17.983], [2.322, 4.602, 17.962], [0.102, 8.803, 18.24], [0.129, 2.635, 18.134], [0.105, 6.445, 18.42], [0.131, 0.306, 18.398], [2.33, 7.823, 20.034], [-2.086, 7.83, 20.052], [0.12, 10.409, 20.061], [0.126, 4.147, 20.027], [0.118, 6.481, 21.689], [0.128, 0.279, 21.644], [0.117, 8.819, 21.9], [0.116, 2.636, 21.925], [2.296, 4.593, 22.131], [-2.05, 4.606, 22.132]]}}, {"contact_face": "(10-10)", "contact_strains_percent": [5.0, -6.9], "area_angstrom2": 54.0, "formula": "Al21Sb24Si26Y18", "electron_barrier_eV": 1.03, "hole_barrier_eV": 0.54, "interface_energy_J_per_m2": -0.0, "rough_electron_barriers_at_the_semiconductors_upper_and_lower_faces_from_the_field_in_its_middle_eV": [0.89, 1.17], "k_mesh": [4, 4, 1], "largest_force_eV_per_angstrom": 0.108, "relaxation_settled": true, "thickest_mixed_layer_angstrom": 0.0, "contact_atoms": 44, "contact_atoms_over_3.6_angstrom_from_the_semiconductors": 34, "structure_from_the_learned_potential": {"lattice_angstrom": [[4.37, 6.18, 0.0], [-4.37, 6.18, 0.0], [2.18, 3.016, 40.939]], "species": ["Si", "Si", "Y", "Si", "Y", "Si", "Si", "Si", "Y", "Y", "Sb", "Sb", "Sb", "Sb", "Al", "Al", "Al", "Al", "Sb", "Sb", "Al", "Al", "Sb", "Sb", "Al", "Al", "Sb", "Sb", "Al", "Al", "Sb", "Sb", "Al", "Al", "Sb", "Sb", "Al", "Al", "Sb", "Sb", "Al", "Al", "Sb", "Sb", "Sb", "Sb", "Al", "Al", "Al", "Al", "Sb", "Sb", "Sb", "Sb", "Al", "Y", "Y", "Si", "Si", "Si", "Si", "Y", "Y", "Y", "Y", "Si", "Si", "Si", "Si", "Y", "Y", "Si", "Si", "Si", "Si", "Si", "Si", "Y", "Y", "Y", "Y", "Si", "Si", "Si", "Si", "Y", "Y", "Si", "Si"], "cartesian_positions_angstrom": [[0.003, 6.715, -16.467], [0.004, 0.541, -16.446], [2.197, 7.851, -14.701], [0.004, 9.739, -14.3], [-2.19, 7.851, -14.7], [0.003, 3.576, -14.297], [0.006, 5.914, -14.262], [0.006, 12.081, -14.228], [-2.179, 4.725, -12.547], [2.19, 4.725, -12.548], [1.451, 7.735, -11.714], [-1.438, 7.736, -11.713], [0.006, 4.532, -10.042], [0.006, 11.039, -9.987], [2.078, 9.28, -9.659], [-2.068, 9.28, -9.66], [0.002, 6.064, -7.758], [4.373, 6.195, -7.678], [2.148, 7.669, -7.575], [-2.139, 7.669, -7.575], [-2.185, 9.27, -5.463], [-2.185, 3.09, -5.463], [0.0, 10.816, -5.463], [0.0, 4.635, -5.463], [0.0, 0.0, -3.278], [0.0, 6.18, -3.278], [-2.185, 7.725, -3.278], [2.185, 7.725, -3.278], [-2.185, 9.27, -1.092], [-2.185, 3.09, -1.092], [0.0, 10.816, -1.092], [0.0, 4.635, -1.092], [0.0, 0.0, 1.092], [0.0, 6.18, 1.092], [-2.185, 7.725, 1.092], [2.185, 7.725, 1.092], [2.185, 3.09, 3.278], [-2.185, 3.09, 3.278], [0.0, 10.816, 3.278], [0.0, 4.635, 3.278], [0.0, 0.0, 5.463], [0.0, 6.18, 5.463], [-2.185, 7.725, 5.463], [2.185, 7.725, 5.463], [0.025, 4.572, 7.571], [-0.029, 10.753, 7.572], [2.182, 9.252, 7.687], [-2.189, 9.179, 7.744], [0.005, 12.363, 9.649], [-0.016, 6.182, 9.648], [2.18, 7.796, 9.969], [-2.189, 7.727, 10.037], [0.312, 4.575, 11.712], [-0.335, 10.758, 11.714], [-2.197, 3.866, 11.981], [0.043, 1.512, 12.637], [-0.064, 7.692, 12.637], [2.179, 8.887, 14.29], [-2.193, 8.93, 14.338], [2.175, 6.564, 14.378], [-2.195, 6.6, 14.454], [-0.016, 4.682, 14.769], [-0.001, 10.863, 14.77], [-0.013, 7.766, 16.472], [0.0, 1.584, 16.474], [-2.191, 3.552, 16.528], [2.178, 3.565, 16.546], [-2.188, 5.852, 16.749], [2.18, 5.88, 16.71], [-0.007, 10.775, 18.476], [-0.003, 4.595, 18.477], [2.181, 8.683, 18.622], [-2.189, 8.665, 18.616], [-2.188, 6.356, 19.185], [2.182, 6.373, 19.154], [-2.187, 3.982, 20.52], [2.183, 3.98, 20.514], [-0.004, 1.635, 20.515], [-0.007, 7.815, 20.515], [-0.006, 10.777, 22.551], [0.001, 4.597, 22.553], [-2.189, 6.378, 21.9], [2.181, 6.367, 21.869], [-2.187, 8.682, 22.414], [2.183, 8.672, 22.404], [0.001, 1.583, 24.539], [-0.003, 7.762, 24.54], [-2.185, 5.862, 24.323], [2.185, 5.862, 24.323]]}, "structure_relaxed_in_r2scan": {"lattice_angstrom": [[4.37, 6.18, 0.0], [-4.37, 6.18, 0.0], [2.174, 3.004, 41.007]], "species": ["Si", "Si", "Y", "Si", "Y", "Si", "Si", "Si", "Y", "Y", "Sb", "Sb", "Sb", "Sb", "Al", "Al", "Al", "Al", "Sb", "Sb", "Al", "Al", "Sb", "Sb", "Al", "Al", "Sb", "Sb", "Al", "Al", "Sb", "Sb", "Al", "Al", "Sb", "Sb", "Al", "Al", "Sb", "Sb", "Al", "Al", "Sb", "Sb", "Sb", "Sb", "Al", "Al", "Al", "Al", "Sb", "Sb", "Sb", "Sb", "Al", "Y", "Y", "Si", "Si", "Si", "Si", "Y", "Y", "Y", "Y", "Si", "Si", "Si", "Si", "Y", "Y", "Si", "Si", "Si", "Si", "Si", "Si", "Y", "Y", "Y", "Y", "Si", "Si", "Si", "Si", "Y", "Y", "Si", "Si"], "cartesian_positions_angstrom": [[0.006, 6.757, -16.512], [0.006, 0.579, -16.486], [2.178, 7.869, -14.724], [0.007, 9.802, -14.399], [-2.166, 7.868, -14.723], [0.006, 3.568, -14.29], [0.006, 5.887, -14.344], [0.006, 12.117, -14.257], [-2.184, 4.737, -12.548], [2.196, 4.736, -12.548], [1.468, 7.753, -11.721], [-1.455, 7.753, -11.722], [0.006, 4.503, -10.018], [0.006, 11.028, -9.962], [2.075, 9.27, -9.645], [-2.064, 9.269, -9.645], [0.003, 6.054, -7.758], [4.373, 6.2, -7.672], [2.145, 7.664, -7.562], [-2.139, 7.664, -7.562], [-2.185, 9.27, -5.463], [-2.185, 3.09, -5.463], [0.0, 10.816, -5.463], [0.0, 4.635, -5.463], [0.0, 0.0, -3.278], [0.0, 6.18, -3.278], [-2.185, 7.725, -3.278], [2.185, 7.725, -3.278], [-2.185, 9.27, -1.092], [-2.185, 3.09, -1.092], [0.0, 10.816, -1.092], [0.0, 4.635, -1.092], [0.0, 0.0, 1.092], [0.0, 6.18, 1.092], [-2.185, 7.725, 1.092], [2.185, 7.725, 1.092], [2.185, 3.09, 3.278], [-2.185, 3.09, 3.278], [0.0, 10.816, 3.278], [0.0, 4.635, 3.278], [0.0, 0.0, 5.463], [0.0, 6.18, 5.463], [-2.185, 7.725, 5.463], [2.185, 7.725, 5.463], [0.022, 4.584, 7.575], [-0.026, 10.764, 7.575], [2.183, 9.261, 7.668], [-2.187, 9.188, 7.731], [0.036, 12.35, 9.664], [-0.046, 6.17, 9.664], [2.18, 7.772, 9.916], [-2.19, 7.756, 10.022], [0.273, 4.586, 11.736], [-0.288, 10.766, 11.735], [-2.193, 3.713, 11.905], [0.068, 1.523, 12.633], [-0.082, 7.703, 12.633], [2.178, 8.879, 14.294], [-2.192, 8.905, 14.388], [2.179, 6.57, 14.381], [-2.191, 6.588, 14.393], [-0.003, 4.685, 14.801], [-0.009, 10.865, 14.801], [-0.017, 7.787, 16.341], [0.006, 1.606, 16.341], [-2.191, 3.558, 16.573], [2.18, 3.599, 16.571], [-2.19, 5.867, 16.738], [2.18, 5.905, 16.724], [-0.004, 10.782, 18.475], [-0.007, 4.602, 18.474], [2.179, 8.703, 18.674], [-2.191, 8.685, 18.636], [-2.191, 6.353, 19.196], [2.179, 6.373, 19.197], [-2.19, 4.001, 20.549], [2.18, 3.981, 20.54], [0.007, 1.66, 20.527], [-0.019, 7.84, 20.528], [-0.024, 10.775, 22.612], [0.014, 4.594, 22.612], [-2.191, 6.341, 21.868], [2.18, 6.364, 21.863], [-2.19, 8.67, 22.434], [2.179, 8.694, 22.419], [-0.01, 1.605, 24.661], [0.0, 7.785, 24.66], [-2.19, 5.884, 24.316], [2.18, 5.878, 24.351]]}}], "notes_on_the_results": {"notes": ["in cell 2 the two interfaces together are rich in the semiconductor's anions, as the search could choose among a face's endings and add atoms; a real contact with fewer to draw on could have another barrier", "a negative interface energy may mean that the two crystals gain by reacting, or may come from where a free chemical potential was put in its range. The barrier is that of the arrangements found, and another search could give a different one", "the search could add or remove atoms at the chemical potentials given, as if from a reservoir, and the interface energy includes what that gained; had the two crystals been their only source, with pure elements left over, the same cells would give 0.46 J/m², or less if those elements reacted in turn"]}, "run_times": ["structure search with the learned potential PET-MAD, 3 runs (81 to 143 atoms): 397 to 866 s each on 16 vCPUs (AMD EPYC).", "r²SCAN relaxation in our DFT code, 2 runs (81 to 89 atoms): 63 to 290 s each on 16 vCPUs (AMD EPYC, Intel Xeon).", "r²SCAN single point in our DFT code (81 atoms): 142 s on 16 vCPUs (AMD EPYC).", "r²SCAN single point in our DFT code (89 atoms): 218 s on 16 vCPUs (Intel Xeon)."]}